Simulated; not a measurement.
{"material": "Sb(0001) on Ta₂Si(112) (CuAl₂ structure)", "family": "metal films on silicides and a germanide", "design": {"metal": "Sb(0001)", "substrate": "Ta2Si(112)"}, "interface": "Sb(0001) on Ta₂Si(112) (CuAl₂ structure)", "metal_structure": "α-arsenic", "model": "A clean film on a clean face, at 0 K. It is strained to a common cell with at least six of its atoms to a layer, and never to a smaller one or a multiple of that, even where the two lattices match, so it usually meets the face at many different sites. The work of adhesion is the work to part them, or twice the metal's surface energy if that is less. The contact angle follows from it by the Young–Dupré equation.", "method": "r²SCAN+rVV10 with PAW at 450 eV, in the DFT code. The learned potential PET-MAD searched for the face's reconstruction and the film's placing, and DFT relaxed the lowest that it found, with the ceramic's lower half held and the film's outer layers rigid. There is no dipole correction. Each material's crystal and surface energy, and an insulator's band edges, were calculated once beforehand, and aren't among this design's timed runs.", "check_against_measurements": {"summary": "No measurement of wetting was found for these crystals, so the values are unchecked. On insulating oxides and halides, the same method's changes were 0.73 J/m² off, against 0.84 for predicting none.", "properties": {}}, "work_of_adhesion_J_per_m2": 0.6, "work_to_part_J_per_m2": 1.28, "work_to_part_before_sides_relax_J_per_m2": 1.68, "work_to_part_by_PET_MAD_J_per_m2": 1.15, "given_back_as_sides_relax_J_per_m2": {"film": 0.23, "ceramic": 0.17}, "contact_angle_degrees": 0, "metal_surface_energy_J_per_m2": 0.3, "ceramic_surface_energy_mean_of_both_faces_J_per_m2": 2.95, "first_layer_above_highest_ceramic_atom_angstrom": 1.9, "first_layer_to_nearest_ceramic_atom": {"Sb–Ta": {"least_angstrom": 2.73, "mean_angstrom": 2.88, "film_atoms": 8, "film_atoms_near_the_least": 8, "near_means_within_angstrom": 0.35}, "Sb–Si": {"least_angstrom": 2.7, "mean_angstrom": 3.25, "film_atoms": 8, "film_atoms_near_the_least": 2, "near_means_within_angstrom": 0.35}}, "in_the_top_angstrom_of_a_cell_of_the_bare_face": "4 Ta and 2 Si", "area_angstrom2": 131.3, "film_principal_strains": [0.0062, 0.0053], "angle_as_laid_between_film_shortest_in_plane_bond_and_face_shortest_repeat_degrees": 30.0, "k_mesh": [3, 2, 1], "crystals": ["Ta₂Si is indexed in I4/mcm, with a = 6.153 Å, c = 5.041 Å, as DFT relaxed it. It started from the Materials Project's entry mp-2783, which PET-MAD relaxed first.", "Sb is indexed in R-3m, with a = 4.328 Å, c = 11.344 Å, as DFT relaxed it. It started from the Crystallography Open Database's entry 9009655, which PET-MAD relaxed first."], "structure_relaxed_by_PET_MAD": {"cell_angstrom": [[-8.702, 0.0, 0.0], [0.0, -15.084, 0.0], [0.0, 0.0, 29.534]], "elements": ["Ta", "Ta", "Ta", "Ta", "Ta", "Ta", "Ta", "Ta", "Ta", "Si", "Si", "Si", "Si", "Si", "Si", "Ta", "Ta", "Ta", "Ta", "Ta", "Ta", "Si", "Si", "Si", "Ta", "Ta", "Ta", "Ta", "Ta", "Ta", "Si", "Si", "Si", "Ta", "Ta", "Ta", "Ta", "Ta", "Ta", "Ta", "Ta", "Ta", "Si", "Si", "Si", "Si", "Si", "Si", "Ta", "Ta", "Ta", "Ta", "Ta", "Ta", "Ta", "Ta", "Ta", "Si", "Si", "Si", "Ta", "Ta", "Ta", "Ta", "Ta", "Ta", "Si", "Si", "Si", "Ta", "Ta", "Ta", "Sb", "Sb", "Sb", "Sb", "Sb", "Sb", "Sb", "Sb", "Sb", "Sb", "Sb", "Sb", "Sb", "Sb", "Sb", "Sb", "Sb", "Sb", "Sb", "Sb", "Sb", "Sb", "Sb", "Sb", "Sb", "Sb", "Sb", "Sb", "Sb", "Sb", "Sb", "Sb", "Sb", "Sb", "Sb", "Sb", "Sb", "Sb", "Sb", "Sb", "Sb", "Sb", "Sb", "Sb", "Sb", "Sb", "Sb", "Sb"], "positions_angstrom": [[-6.525, -9.449, 5.5], [-6.525, -4.421, 5.5], [-6.525, -14.477, 5.5], [-0.762, -5.545, 5.949], [-0.762, -0.516, 5.949], [-0.762, -10.573, 5.949], [-3.586, -5.543, 5.953], [-3.586, -0.515, 5.953], [-3.586, -10.571, 5.953], [-4.317, -8.101, 5.599], [-4.317, -3.073, 5.599], [-4.317, -13.13, 5.599], [-0.033, -8.103, 5.601], [-0.033, -3.074, 5.601], [-0.033, -13.131, 5.601], [-6.526, -6.91, 6.502], [-6.526, -1.881, 6.502], [-6.526, -11.938, 6.502], [-2.176, -8.184, 7.152], [-2.176, -3.156, 7.152], [-2.176, -13.212, 7.152], [-0.003, -6.916, 7.974], [-0.003, -1.888, 7.974], [-0.003, -11.944, 7.974], [-5.096, -9.398, 7.954], [-5.096, -4.37, 7.954], [-5.096, -14.426, 7.954], [-7.957, -9.398, 7.955], [-7.957, -4.37, 7.955], [-7.957, -14.426, 7.955], [-4.348, -6.916, 7.974], [-4.348, -1.888, 7.974], [-4.348, -11.945, 7.974], [-2.175, -5.614, 8.684], [-2.175, -0.586, 8.684], [-2.175, -10.642, 8.684], [-6.521, -6.984, 9.468], [-6.527, -1.97, 9.446], [-6.526, -12.016, 9.454], [-0.779, -8.19, 10.164], [-0.798, -3.178, 10.108], [-0.771, -13.226, 10.121], [-4.357, -5.648, 10.164], [-4.374, -0.628, 10.137], [-4.381, -10.675, 10.131], [-8.686, -5.663, 10.18], [-8.684, -0.628, 10.128], [-8.68, -10.693, 10.144], [-3.569, -8.18, 10.157], [-3.564, -3.161, 10.114], [-3.576, -13.229, 10.103], [-6.534, -9.373, 10.992], [-6.518, -4.358, 10.982], [-6.532, -14.436, 10.982], [-2.176, -5.739, 11.627], [-2.172, -0.731, 11.538], [-2.198, -10.721, 11.546], [-8.746, -9.565, 12.381], [-8.695, -4.45, 12.412], [-8.717, -14.556, 12.442], [-5.099, -6.963, 12.286], [-5.07, -1.956, 12.248], [-5.095, -12.061, 12.232], [-7.964, -7.002, 12.353], [-7.997, -1.966, 12.221], [-7.968, -12.091, 12.286], [-4.358, -9.516, 12.412], [-4.33, -4.435, 12.416], [-4.345, -14.53, 12.433], [-2.181, -8.168, 13.002], [-2.161, -3.126, 12.906], [-2.18, -13.195, 12.634], [-10.841, -5.576, 14.581], [-8.278, -16.783, 14.983], [-10.386, -12.77, 15.31], [-8.331, -8.564, 14.879], [-6.364, -5.649, 14.583], [-12.632, -16.805, 14.901], [-6.182, -12.771, 14.745], [-12.617, -9.049, 15.169], [-8.581, -4.288, 16.25], [-6.136, -15.309, 16.379], [-8.146, -11.284, 16.295], [-5.994, -7.688, 16.646], [-12.902, -4.225, 16.3], [-10.464, -15.436, 16.458], [-12.714, -11.624, 16.579], [-10.434, -7.832, 16.702], [-12.636, -6.59, 18.742], [-10.46, -2.818, 18.742], [-12.636, -14.132, 18.742], [-10.46, -10.361, 18.742], [-8.285, -6.59, 18.742], [-6.109, -2.818, 18.742], [-8.285, -14.132, 18.742], [-6.109, -10.361, 18.742], [-10.46, -5.332, 20.252], [-8.285, -16.646, 20.252], [-10.46, -12.875, 20.252], [-8.285, -9.104, 20.252], [-6.109, -5.332, 20.252], [-12.636, -16.646, 20.252], [-6.109, -12.875, 20.252], [-12.636, -9.104, 20.252], [-8.285, -4.076, 22.523], [-6.109, -15.389, 22.523], [-8.285, -11.618, 22.523], [-6.109, -7.847, 22.523], [-12.636, -4.076, 22.523], [-10.46, -15.389, 22.523], [-12.636, -11.618, 22.523], [-10.46, -7.847, 22.523], [-12.636, -6.59, 24.034], [-10.46, -2.818, 24.034], [-12.636, -14.132, 24.034], [-10.46, -10.361, 24.034], [-8.285, -6.59, 24.034], [-6.109, -2.818, 24.034], [-8.285, -14.132, 24.034], [-6.109, -10.361, 24.034]]}, "structure_relaxed_by_DFT": {"cell_angstrom": [[-8.702, 0.0, 0.0], [0.0, -15.084, 0.0], [0.0, 0.0, 29.534]], "elements": ["Ta", "Ta", "Ta", "Ta", "Ta", "Ta", "Ta", "Ta", "Ta", "Si", "Si", "Si", "Si", "Si", "Si", "Ta", "Ta", "Ta", "Ta", "Ta", "Ta", "Si", "Si", "Si", "Ta", "Ta", "Ta", "Ta", "Ta", "Ta", "Si", "Si", "Si", "Ta", "Ta", "Ta", "Ta", "Ta", "Ta", "Ta", "Ta", "Ta", "Si", "Si", "Si", "Si", "Si", "Si", "Ta", "Ta", "Ta", "Ta", "Ta", "Ta", "Ta", "Ta", "Ta", "Si", "Si", "Si", "Ta", "Ta", "Ta", "Ta", "Ta", "Ta", "Si", "Si", "Si", "Ta", "Ta", "Ta", "Sb", "Sb", "Sb", "Sb", "Sb", "Sb", "Sb", "Sb", "Sb", "Sb", "Sb", "Sb", "Sb", "Sb", "Sb", "Sb", "Sb", "Sb", "Sb", "Sb", "Sb", "Sb", "Sb", "Sb", "Sb", "Sb", "Sb", "Sb", "Sb", "Sb", "Sb", "Sb", "Sb", "Sb", "Sb", "Sb", "Sb", "Sb", "Sb", "Sb", "Sb", "Sb", "Sb", "Sb", "Sb", "Sb", "Sb", "Sb"], "positions_angstrom": [[-6.525, -9.449, 5.5], [-6.525, -4.421, 5.5], [-6.525, -14.477, 5.5], [-0.762, -5.545, 5.949], [-0.762, -0.516, 5.949], [-0.762, -10.573, 5.949], [-3.586, -5.543, 5.953], [-3.586, -0.515, 5.953], [-3.586, -10.571, 5.953], [-4.317, -8.101, 5.599], [-4.317, -3.073, 5.599], [-4.317, -13.13, 5.599], [-0.033, -8.103, 5.601], [-0.033, -3.074, 5.601], [-0.033, -13.131, 5.601], [-6.526, -6.91, 6.502], [-6.526, -1.881, 6.502], [-6.526, -11.938, 6.502], [-2.176, -8.184, 7.152], [-2.176, -3.156, 7.152], [-2.176, -13.212, 7.152], [-0.003, -6.916, 7.974], [-0.003, -1.888, 7.974], [-0.003, -11.944, 7.974], [-5.096, -9.398, 7.954], [-5.096, -4.37, 7.954], [-5.096, -14.426, 7.954], [-7.957, -9.398, 7.955], [-7.957, -4.37, 7.955], [-7.957, -14.426, 7.955], [-4.348, -6.916, 7.974], [-4.348, -1.888, 7.974], [-4.348, -11.945, 7.974], [-2.175, -5.614, 8.684], [-2.175, -0.586, 8.684], [-2.175, -10.642, 8.684], [-6.523, -6.959, 9.479], [-6.528, -1.939, 9.45], [-6.52, -11.997, 9.462], [-0.757, -8.179, 10.166], [-0.77, -3.162, 10.124], [-0.744, -13.228, 10.133], [-4.352, -5.632, 10.168], [-4.365, -0.62, 10.16], [-4.374, -10.658, 10.136], [-8.69, -5.645, 10.176], [-8.687, -0.619, 10.135], [-8.682, -10.684, 10.165], [-3.59, -8.168, 10.143], [-3.585, -3.151, 10.131], [-3.602, -13.219, 10.116], [-6.53, -9.392, 10.981], [-6.523, -4.346, 10.941], [-6.526, -14.437, 10.949], [-2.169, -5.689, 11.628], [-2.168, -0.67, 11.566], [-2.196, -10.686, 11.543], [-8.756, -9.517, 12.391], [-8.694, -4.409, 12.409], [-8.675, -14.532, 12.466], [-5.055, -6.936, 12.298], [-4.998, -1.914, 12.318], [-5.186, -12.018, 12.205], [-7.956, -6.95, 12.315], [-7.921, -1.936, 12.199], [-7.977, -12.043, 12.336], [-4.354, -9.49, 12.392], [-4.35, -4.406, 12.419], [-4.349, -14.466, 12.467], [-2.206, -8.088, 12.999], [-2.181, -3.073, 12.92], [-2.129, -13.153, 12.626], [-10.961, -5.511, 14.598], [-8.191, -16.786, 14.962], [-10.426, -12.741, 15.297], [-8.322, -8.428, 14.821], [-6.392, -5.581, 14.547], [-12.658, -16.745, 15.0], [-6.085, -12.736, 14.829], [-12.625, -9.01, 15.179], [-8.612, -4.257, 16.226], [-6.154, -15.254, 16.475], [-8.183, -11.246, 16.178], [-5.999, -7.618, 16.616], [-12.948, -4.185, 16.368], [-10.401, -15.433, 16.444], [-12.664, -11.532, 16.668], [-10.471, -7.74, 16.645], [-12.612, -6.562, 18.699], [-10.436, -2.791, 18.699], [-12.612, -14.104, 18.699], [-10.436, -10.333, 18.699], [-8.261, -6.562, 18.699], [-6.086, -2.791, 18.699], [-8.261, -14.104, 18.699], [-6.086, -10.333, 18.699], [-10.436, -5.305, 20.21], [-8.261, -16.618, 20.21], [-10.436, -12.847, 20.21], [-8.261, -9.076, 20.21], [-6.086, -5.305, 20.21], [-12.612, -16.618, 20.21], [-6.086, -12.847, 20.21], [-12.612, -9.076, 20.21], [-8.261, -4.048, 22.481], [-6.086, -15.361, 22.481], [-8.261, -11.59, 22.481], [-6.086, -7.819, 22.481], [-12.612, -4.048, 22.481], [-10.436, -15.361, 22.481], [-12.612, -11.59, 22.481], [-10.436, -7.819, 22.481], [-12.612, -6.562, 23.991], [-10.436, -2.791, 23.991], [-12.612, -14.104, 23.991], [-10.436, -10.333, 23.991], [-8.261, -6.562, 23.991], [-6.086, -2.791, 23.991], [-8.261, -14.104, 23.991], [-6.086, -10.333, 23.991]]}, "work_of_adhesion_is_capped": "The calculated work to part is larger than the metal's own work of cohesion, so the work of adhesion is the latter. The work to part is the interface's, and a margin of under about 0.1 J/m² doesn't settle which would break first.", "notes_on_the_results": {"warnings": ["The ceramic's top, from which the height is taken, is at its highest Ta, and 0.37 Å above the bare face's. Of the atoms in its outer 1 Å, 6 of 9 Ta have risen by 0.12 to 0.37 Å and 4 of 6 Si have sunk by 0.11 to 0.14 Å. The rest have kept their heights within 0.1 Å."]}, "run_times": ["search of a film's placings with PET-MAD (120 atoms): 133 s on 16 vCPUs (Intel Xeon).", "r²SCAN+rVV10 relaxation of a slab, 5 runs (48 to 120 atoms): 37 to 648 s each on 16 vCPUs (AMD EPYC, Intel Xeon)."]}